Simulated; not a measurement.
{"reaction": "[Hf(OH)₄(H₂O)₂] + C₂H₄O₂ ⇌ [Hf(C₂H₃O₂)(OH)₃(H₂O)₃]", "what": "Exchange of hydroxide, oxide or water for C₂H₄O₂, to give Hf(IV) with 1 × acetate, at a net charge of 0", "ligand": {"name": "acetate", "as_a_neutral_molecule": "C₂H₄O₂", "SMILES_without_its_movable_protons,_and_with_its_donors_numbered": "[O-:1]C(C)=[O:2]"}, "about": "An equilibrium in water at 25 °C and infinite dilution, of the sort that decides what wet etches, cleans and polishes dissolve and keep in solution. A complex here has one central atom, and is given in its lowest form found, with whatever number of bound waters that has. Ions and ligands are crossed to fill series, so many of these species would really precipitate, polymerise or react further, or form too slowly to be seen, and none of that is considered.", "series": ["Exchange of hydroxide, oxide or water for C₂H₄O₂, to give M(IV) with 1 × acetate, at a net charge of 0", "Exchange of hydroxide, oxide or water for L, with a charge of 0, to give Hf(IV) with 1 × L, at a net charge of 0", "Exchange of hydroxide, oxide or water for C₂H₄O₂, to give Hf(IV) with n × acetate, at a net charge of 0", "Exchange of hydroxide, oxide or water for C₂H₄O₂, to give Hf(IV) with 1 × acetate, at a net charge of q"], "method": {"solvent": "There are two models of the water, both inside a continuum. The fuller one gives each solute 12 explicit outer waters, beyond any that are bound to its centre. The other has no outer waters. The continuum has no hydrogen bonds, and hydrates small or highly charged ions too weakly, so without outer waters a reaction that neutralises charge is often too favourable by many powers of ten.", "structures": "The learned potential OrbMol-v2, with a cheap continuum and corrections from DFT, searched the number of bound waters, the donors, the protons' places, the shape and the conformation. The lowest forms were then relaxed in B3LYP-D4 by PySCF, in C-PCM water with SMD's radii, with def2-SVP on H to F, def2-TZVP on heavier atoms (less the main groups' f functions), and diffuse functions on N, chalcogens and halogens. They were ranked by their free energy in ωB97M-V, the main method, less 8 kJ/mol for each bound water, which is our estimate of its gain from outer waters. The lowest was given outer waters, as were any close second and any likely form with one or two more bound waters, which may last only among outer ones. The lowest of those was then taken, by that method and the potential's vibrations, or by DFT's own where those were in doubt. It's used in every method. The model with no outer waters uses the form from which that cluster was begun, which needn't be its own lowest. Except under its clusters, a species is described below as it is with no outer waters.", "outer_waters": "The learned potential searched about 250 arrangements of the outer waters on that form, and B3LYP-D4 relaxed the whole of the likeliest cluster in which the solute keeps its protons and ligands. Its vibrations are from one-sided differences of DFT's forces, less the potential's estimate of their anharmonic error. A solute X has the chemical potential of X(H₂O)₁₂, less that of (H₂O)₁₂ at a twelfth of the liquid's concentration. One minimum so stands for the liquid's many arrangements. Bound waters may come off as it relaxes, which leaves more than 12 outer ones, and those further ones are subtracted at water's own chemical potential. The solute's conformation isn't searched again among the waters, so it may keep an inner hydrogen bond that they would really open. A free ligand, or an ion with only water's ligands, usually has the mean of two or three independent searches. Any CCSD(T) value with outer waters is ωB97M-V's, plus what CCSD(T) changes in the reaction without them, in which each proton is for this counted as H₃O⁺ less H₂O. There is none if a species has another form among the waters.", "free_energies": "All methods share the terms for nuclear motion: a rigid rotor with B3LYP-D4's unscaled harmonic vibrations, from differences of its forces, with Grimme's free-rotor entropy for modes under about 100 cm⁻¹. Small imaginary wavenumbers, which waters' nearly free turns often give, count as real. The terms include the spin's multiplicity and the symmetry number, which for a complex and its clusters is that of its donors on the nearest ideal polyhedron, halved if it's chiral and its ligand isn't. A linear complex has the whole molecule's, if that is larger. Other forms, conformers and orbital degeneracy aren't counted. Solutes are at 1 mol/L, and water is the pure liquid.", "stand_ins": "So it searched again, with a closed-shell element standing in for the centre, for the outer waters of [Hf(OH)₄(H₂O)₂], and for the outer waters of [Hf(C₂H₃O₂)(OH)₃(H₂O)₂]. DFT relaxed both results with the real element, and the second was taken if it was clearly lower or a new form.", "energies": "Final energies are single points by PySCF, in the def2-TZVPD basis with density fitting, in SMD's continuum of water at 25 °C, with SMD18's radii for Br and I and at least 2 Å for each metal. Elements past Kr have def2's scalar-relativistic core potentials, and there is no other relativity, no spin–orbit coupling and no counterpoise correction. The second continuum is C-PCM, with 1.2 times the van der Waals radii (1.32 Å for H, and at least 2.4 Å for metals) and no surface tensions. The values in a vacuum are on the same structures. There most ions with two or more negative charges don't bind their last electrons, which only the basis holds in. CCSD(T) is a composite estimate of its basis limit in a vacuum, with ωB97M-V's solvation energy added: Hartree–Fock in quadruple zeta, MP2's correlation extrapolated from triple and quadruple zeta (both by PySCF), and Psi4's DLPNO-CCSD(T) less its local MP2 in triple zeta, with its normal cut-offs, but for a tight one on pairs and looser ones on triples. The bases are jun-cc-pV(n+d)Z for H, B to F and Al to Cl, cc-pwCVnZ for the d block, and aug-cc-pwCVnZ less its highest diffuse shell for the heavier p block, with core potentials from Cu on. The d block's outer cores and the heavier p block's d shells are correlated, and other cores are frozen. On 14 small reactions of ours, the local approximation was 0.014 eV (0.6% of their mean size) from canonical CCSD(T) on average, and at most 0.04 eV (3%), and bound every complex a little too weakly.", "water": "With outer waters, a water molecule's chemical potential is the step from (H₂O)₁₂ to (H₂O)₁₃, by the means of about 16 searches of each. Without them, it's that of one molecule in the continuum, at 55.34 mol/L.", "properties": "Charges, spins and Wiberg's bond orders are of ωB97M-V's orbitals in SMD, in intrinsic atomic orbitals that are built on the free atoms' Hartree–Fock orbitals. The frontier levels are that calculation's too, where the lowest empty one is often a diffuse state, and the dipole is about the centre of mass.", "tests": "Of 464 species that were searched again with twice the starts, 13 came out over 14 kJ/mol lower with outer waters, which is 2.5 powers of ten in a constant, and 13 as much higher. The largest fall was 25 kJ/mol. Of 925 searches of outer waters on ions that had several, 1 ended over 25 kJ/mol above their middle one, or the lower of two. Such a stray is left out, but wouldn't be noticed in a complex with a ligand, which nearly always has only one. In 189 reactions with no outer waters, ωB97M-V/def2-QZVPPD was 2.9 kJ/mol from the main method on average (4.2% of their free energies' mean size). In 189 reactions with no outer waters, ωB97M-V by Psi4 was 0.9 kJ/mol from the main method on average (1.3% of their free energies' mean size).", "runs": "The runs below include those on rival forms, whose warnings needn't apply to the forms that are used."}, "results": [{"model": "with 12 outer waters", "equation": "[Hf(OH)₄(H₂O)₂] + C₂H₄O₂ ⇌ [Hf(C₂H₃O₂)(OH)₃(H₂O)₃]", "known_error": "We found too few measured constants of this sort to check it. As a rough guide, this is the check of our binding constants. Against 553 binding constants that were measured, or follow from measured constants, ωB97M-V's values with 12 outer waters were 2.5 powers of ten off on average (50% of their mean size), with a mean error of +1.8.", "scatter": "Independent searches of one solute's outer waters scatter by about 6 kJ/mol, which here is a standard deviation of about 1.3 in the value.", "log₁₀ K of exchange": {"ωB97M-V": 4.9, "PBE0-D3(BJ)": 2.6, "r²SCAN-D4": 4.6}, "agreement": "The 3 methods agree in sign, and span 2.3, or 47% of ωB97M-V's value. They share the structures and the model of the water, whose errors aren't in that spread."}, {"model": "with no outer waters", "equation": "[Hf(OH)₄(H₂O)₂] + C₂H₄O₂ ⇌ [Hf(C₂H₃O₂)(OH)₃(H₂O)₂] + H₂O", "known_error": "We found too few measured constants of this sort to check it. As a rough guide, this is the check of our binding constants. Against 553 binding constants that were measured, or follow from measured constants, ωB97M-V's values with no outer waters were 9.3 powers of ten off on average (185% of their mean size), with a mean error of +9.3.", "log₁₀ K of exchange": {"ωB97M-V": 5.4, "PBE0-D3(BJ)": 6.0, "r²SCAN-D4": 5.8, "LC-ωPBE-D3(BJ)": 5.8, "CCSD(T)": 5.0}, "agreement": "The 5 methods agree in sign, and span 1.0, or 19% of ωB97M-V's value. They share the structures and the model of the water, whose errors aren't in that spread.", "in_another_continuum": {"ωB97M-V in C-PCM": 5.7}}], "free_energy's_parts_kJ_per_mol": {"ωB97M-V energy in a vacuum": -101.4, "ωB97M-V SMD solvation": 52.2, "B3LYP-D4 nuclear motion, with spin and symmetry": 18.3, "total with no outer waters": -30.9, "ωB97M-V change to the model with outer waters": 3.2, "total with 12 outer waters": -27.7}, "species": [{"species": "[Hf(OH)₄(H₂O)₂]", "spin": "singlet", "coordination_number": 6, "shape": "distorted octahedral", "opposite_each_other": ["H₂O and OH", "H₂O and OH", "OH and OH"], "bonds_to_the_centre": [{"donor": "OH", "B3LYP-D4_lengths_Å": [2.021, 2.024, 2.038, 2.04], "ωB97M-V_bond_orders": [0.82, 0.81, 0.76, 0.76]}, {"donor": "H₂O", "B3LYP-D4_lengths_Å": [2.356, 2.368], "ωB97M-V_bond_orders": [0.29, 0.28]}], "ωB97M-V_charges_e": {"Hf": 1.69, "H₂O, on average": 0.17, "OH, on average": -0.51}, "most_positive_proton": {"on": "O", "ωB97M-V_charge_e": 0.435, "B3LYP-D4_bond_length_Å": 0.971}, "ωB97M-V_levels_eV": {"highest filled": -10.552, "lowest empty": 0.599}, "ωB97M-V_dipole_D": 15.72, "ωB97M-V_SMD_solvation_energy_kJ_per_mol": -217.2, "CCSD_T1_diagnostic": 0.015, "B3LYP-D4_zero_point_energy_kJ_per_mol": 253.5, "symmetry_number": 2, "searched": {"relaxations by the learned potential": 264, "constitutions ranked by DFT": 9, "forms that DFT began to relax": 6}, "other_forms": [{"form": "[Hf(OH)₄(H₂O)]", "spin": "singlet", "shape": "trigonal bipyramidal", "donors": {"OH": 4, "H₂O": 1}, "free_energy_above_it_with_no_outer_waters_kJ_per_mol": {"ωB97M-V": 10.7, "PBE0-D3(BJ)": 4.7, "r²SCAN-D4": 11.2, "LC-ωPBE-D3(BJ)": 7.1}}], "its_clusters_with_outer_waters": [{"hydrogen_bonds_given_to_the_outer_waters": 7, "hydrogen_bonds_taken_from_them": 5, "ωB97M-V_charge_on_them_e": 0.03, "B3LYP-D4_bonds_to_the_centre_Å": {"OH": [1.998, 2.036, 2.067, 2.097], "H₂O": [2.283, 2.369]}, "ωB97M-V_chemical_potential_less_that_with_no_outer_waters_kJ_per_mol": -18.2}, {"hydrogen_bonds_given_to_the_outer_waters": 8, "hydrogen_bonds_taken_from_them": 5, "ωB97M-V_charge_on_them_e": 0.0, "B3LYP-D4_bonds_to_the_centre_Å": {"OH": [2.013, 2.021, 2.071, 2.114], "H₂O": [2.293, 2.334]}, "ωB97M-V_chemical_potential_less_that_with_no_outer_waters_kJ_per_mol": -17.4}, {"hydrogen_bonds_given_to_the_outer_waters": 6, "hydrogen_bonds_taken_from_them": 4, "ωB97M-V_charge_on_them_e": 0.13, "B3LYP-D4_bonds_to_the_centre_Å": {"OH": [2.0, 2.057, 2.061, 2.087], "H₂O": [2.28, 2.326]}, "ωB97M-V_chemical_potential_less_that_with_no_outer_waters_kJ_per_mol": -18.5}]}, {"species": "C₂H₄O₂", "spin": "singlet", "the_ligands'_movable_protons_are_on": {"carboxyl O": 1}, "most_positive_proton": {"on": "O", "ωB97M-V_charge_e": 0.427, "B3LYP-D4_bond_length_Å": 0.976}, "ωB97M-V_most_negative_donor's_charge_e": -0.61, "ωB97M-V_levels_eV": {"highest filled": -10.77, "lowest empty": 0.988}, "ωB97M-V_dipole_D": 2.73, "ωB97M-V_SMD_solvation_energy_kJ_per_mol": -27.4, "CCSD_T1_diagnostic": 0.0145, "B3LYP-D4_zero_point_energy_kJ_per_mol": 159.4, "symmetry_number": 1, "searched": {"relaxations by the learned potential": 132, "constitutions ranked by DFT": 1, "forms that DFT began to relax": 3}, "its_clusters_with_outer_waters": [{"hydrogen_bonds_given_to_the_outer_waters": 1, "hydrogen_bonds_taken_from_them": 2, "ωB97M-V_charge_on_them_e": 0.03, "ωB97M-V_chemical_potential_less_that_with_no_outer_waters_kJ_per_mol": 9.3}, {"hydrogen_bonds_given_to_the_outer_waters": 1, "hydrogen_bonds_taken_from_them": 3, "ωB97M-V_charge_on_them_e": -0.03, "ωB97M-V_chemical_potential_less_that_with_no_outer_waters_kJ_per_mol": 13.1}, {"hydrogen_bonds_given_to_the_outer_waters": 1, "hydrogen_bonds_taken_from_them": 2, "ωB97M-V_charge_on_them_e": 0.03, "ωB97M-V_chemical_potential_less_that_with_no_outer_waters_kJ_per_mol": 9.5}]}, {"species": "[Hf(C₂H₃O₂)(OH)₃(H₂O)₂]", "spin": "singlet", "coordination_number": 6, "shape": "distorted octahedral", "opposite_each_other": ["H₂O and OH", "H₂O and OH", "OH and carboxyl O of C₂H₃O₂"], "bonds_to_the_centre": [{"donor": "carboxyl O of C₂H₃O₂", "B3LYP-D4_lengths_Å": [2.156], "ωB97M-V_bond_orders": [0.49]}, {"donor": "OH", "B3LYP-D4_lengths_Å": [2.003, 2.01, 2.012], "ωB97M-V_bond_orders": [0.86, 0.83, 0.84]}, {"donor": "H₂O", "B3LYP-D4_lengths_Å": [2.292, 2.351], "ωB97M-V_bond_orders": [0.33, 0.28]}], "ωB97M-V_charges_e": {"Hf": 1.72, "C₂H₃O₂": -0.57, "OH, on average": -0.48, "H₂O, on average": 0.14}, "most_positive_proton": {"on": "O", "ωB97M-V_charge_e": 0.438, "B3LYP-D4_bond_length_Å": 0.971}, "ωB97M-V_levels_eV": {"highest filled": -10.519, "lowest empty": 0.649}, "ωB97M-V_dipole_D": 10.49, "ωB97M-V_SMD_solvation_energy_kJ_per_mol": -161.6, "CCSD_T1_diagnostic": 0.0153, "B3LYP-D4_zero_point_energy_kJ_per_mol": 353.9, "symmetry_number": 1, "searched": {"relaxations by the learned potential": 528, "constitutions ranked by DFT": 51, "forms that DFT began to relax": 13}, "other_forms": [{"form": "[Hf(C₂H₃O₂)(OH)₃(H₂O)₂]", "spin": "singlet", "shape": "pentagonal bipyramidal", "donors": {"carboxyl O of C₂H₃O₂": 2, "H₂O": 2, "OH": 3}, "free_energy_above_it_with_no_outer_waters_kJ_per_mol": {"ωB97M-V": 6.2, "PBE0-D3(BJ)": 15.3, "r²SCAN-D4": 8.9, "LC-ωPBE-D3(BJ)": 11.0}}, {"form": "[Hf(C₂H₃O₂)(OH)₃(H₂O)]", "spin": "singlet", "shape": "octahedral", "donors": {"carboxyl O of C₂H₃O₂": 2, "OH": 3, "H₂O": 1}, "free_energy_above_it_with_no_outer_waters_kJ_per_mol": {"ωB97M-V": 1.5, "PBE0-D3(BJ)": 4.0, "r²SCAN-D4": 5.5, "LC-ωPBE-D3(BJ)": 0.8}}], "B3LYP-D4_harmonic_wavenumbers_cm⁻¹": "41 50 70 77 94 98 109 129 136 143 162 172 178 183 196 203 226 258 283 309 342 359 372 394 411 511 528 545 548 592 594 626 659 922 990 1026 1048 1337 1405 1423 1424 1562 1570 1613 3009 3046 3127 3168 3749 3800 3824 3842 3844 3845", "B3LYP-D4_atoms_Å": "Hf 0.000 0.000 0.000; O -0.255 1.326 1.680; C 0.330 2.306 2.283; C -0.368 2.849 3.503; O 1.412 2.792 1.889; H -0.495 2.039 4.239; H -1.375 3.192 3.219; H 0.196 3.676 3.951; O 0.941 -1.107 -1.389; O -1.253 1.073 -1.135; O -1.313 -1.383 0.642; O 1.756 1.440 -0.312; O 1.515 -0.939 1.533; H -1.120 -2.125 1.230; H 2.239 -1.466 1.156; H 1.787 -0.915 -1.815; H -1.290 1.088 -2.101; H 2.636 1.056 -0.450; H 1.807 2.038 0.498; H 1.929 -0.336 2.172", "forms_compared_with_outer_waters": {"about": "Each is from its own search, and as DFT left it. Their free energies are by ωB97M-V and the learned potential's vibrations, and are unsure by about 10 kJ/mol. ", "forms": [{"form": "[Hf(C₂H₃O₂)(OH)₃(H₂O)₃]", "spin": "singlet", "shape": "capped octahedral", "donors": {"carboxyl O of C₂H₃O₂": 1, "OH": 3, "H₂O": 3}, "free_energy_kJ_per_mol": 0}, {"form": "[Hf(C₂H₃O₂)(OH)₃(H₂O)₂]", "spin": "singlet", "shape": "pentagonal bipyramidal", "donors": {"carboxyl O of C₂H₃O₂": 2, "H₂O": 2, "OH": 3}, "free_energy_kJ_per_mol": 2}, {"form": "[Hf(C₂H₃O₂)(OH)₃(H₂O)₂]", "spin": "singlet", "shape": "octahedral", "donors": {"carboxyl O of C₂H₃O₂": 1, "OH": 3, "H₂O": 2}, "free_energy_kJ_per_mol": 11}]}, "its_clusters_with_outer_waters": [{"its_form_in_this_cluster": {"form": "[Hf(C₂H₃O₂)(OH)₃(H₂O)₃]", "spin": "singlet", "shape": "capped octahedral", "donors": {"carboxyl O of C₂H₃O₂": 1, "OH": 3, "H₂O": 3}}, "hydrogen_bonds_given_to_the_outer_waters": 6, "hydrogen_bonds_taken_from_them": 7, "ωB97M-V_charge_on_them_e": -0.11, "B3LYP-D4_bonds_to_the_centre_Å": {"carboxyl O of C₂H₃O₂": [2.277], "OH": [2.054, 2.069, 2.101], "H₂O": [2.261, 2.27, 2.285]}, "ωB97M-V_chemical_potential_less_that_with_no_outer_waters_kJ_per_mol": -13.2}], "the_first_cluster's_B3LYP-D4_atoms_Å": "Hf 0.000 0.000 0.000; O -2.093 0.692 0.573; C -3.065 1.277 -0.018; C -4.439 1.108 0.578; O -2.908 1.983 -1.049; H -4.649 0.038 0.725; H -4.459 1.584 1.572; H -5.207 1.562 -0.058; O 0.421 1.491 1.371; O -0.609 -1.651 1.059; O 1.380 -0.478 -1.511; O -0.361 1.730 -1.409; O -1.362 -1.031 -1.495; O 1.922 -0.627 1.063; H -0.247 2.185 1.455; H -1.556 -1.888 1.087; H 2.305 -0.380 -1.243; H -0.056 1.603 -2.337; H -1.342 1.950 -1.417; H -1.252 -2.019 -1.535; H -1.488 -0.721 -2.436; H 1.964 -0.408 2.021; H 2.242 -1.567 0.954; O 0.227 -4.146 0.865; H -0.044 -3.185 0.930; H -0.161 -4.530 1.674; O -2.709 -0.213 3.198; H -2.456 0.142 2.318; H -1.881 -0.615 3.539; O -1.725 -0.251 -4.023; H -0.888 0.244 -4.138; H -2.441 0.424 -3.958; O -3.192 -2.686 1.858; H -3.200 -1.862 2.392; H -2.635 -3.300 2.382; O -0.906 -3.702 -1.713; H -0.614 -4.027 -0.836; H -0.062 -3.512 -2.192; O -0.290 -1.612 3.719; H 0.422 -0.979 3.935; H -0.311 -1.613 2.723; O 1.569 0.511 3.557; H 1.109 1.055 2.858; H 2.273 1.067 3.922; O 1.421 -2.819 -2.870; H 1.400 -1.945 -2.394; H 1.327 -2.597 -3.809; O -1.255 -4.219 3.343; H -1.484 -4.763 4.112; H -0.827 -3.414 3.707; O 2.757 -3.150 0.728; H 1.917 -3.662 0.841; H 3.336 -3.445 1.447; O -3.838 1.479 -3.588; H -3.617 1.723 -2.660; H -3.847 2.318 -4.073; O 0.796 0.856 -3.741; H 1.540 1.319 -4.153; H 1.171 0.301 -3.000"}], "run_times": ["a search by a learned potential (OrbMol-v2, with a cheap continuum), with single points by B3LYP-D4 in C-PCM water in PySCF, 4 runs (3 to 26 atoms): 18 to 398 s each on 8 vCPUs (AMD EPYC, Intel Xeon).", "relaxation of the likeliest forms by B3LYP-D4 in C-PCM water, in PySCF, 4 runs (17 to 26 atoms): 58 to 697 s each on 8 vCPUs (AMD EPYC, Intel Xeon).", "a search by a learned potential (OrbMol-v2, with a cheap continuum), with single points and forces by B3LYP-D4 in C-PCM water in PySCF, 3 runs (21 to 26 atoms): 214 to 565 s each on 8 vCPUs (AMD EPYC, Intel Xeon).", "relaxation of the likeliest forms by B3LYP-D4 in C-PCM water, in PySCF, 2 runs (3 to 8 atoms): 17 to 38 s each on 4 vCPUs (AMD EPYC).", "vibrations by B3LYP-D4 in C-PCM water, in PySCF, 3 runs (3 to 12 atoms): 5 to 464 s each on 4 vCPUs (AMD EPYC).", "def2-TZVPD single points in PySCF, in four functionals in SMD water, and in ωB97M-V also in C-PCM and a vacuum, 14 runs (3 to 26 atoms): 11 to 943 s each on 4 vCPUs (AMD EPYC, Intel Xeon).", "vibrations by B3LYP-D4 in C-PCM water, in PySCF, 4 runs (15 to 20 atoms): 211 to 489 s each on 16 vCPUs (AMD EPYC, Intel Xeon).", "a search for forms with more bound waters by a learned potential (OrbMol-v2, with a cheap continuum), with single points by B3LYP-D4 in C-PCM water in PySCF, 2 runs (21 to 26 atoms): 96 to 157 s each on 8 vCPUs (AMD EPYC).", "a search of outer waters by a learned potential (OrbMol-v2, with a cheap continuum), 9 runs (44 to 59 atoms): 567 to 1,207 s each on 32 vCPUs (AMD EPYC, Intel Xeon).", "relaxation with outer waters by B3LYP-D4 in C-PCM water, in PySCF, 15 runs (44 to 59 atoms): 288 to 1,532 s each on 16 vCPUs (AMD EPYC, Intel Xeon).", "a search of outer waters by a learned potential (OrbMol-v2, with a cheap continuum), with a closed-shell stand-in for the centre, 6 runs (51 to 59 atoms): 645 to 1,623 s each on 32 vCPUs (AMD EPYC, Intel Xeon).", "vibrations with outer waters by B3LYP-D4 in C-PCM water, in PySCF, 12 runs (44 to 59 atoms): 1,165 to 2,496 s each on 32 vCPUs (AMD EPYC, Intel Xeon).", "def2-TZVPD single points in PySCF, in three functionals in SMD water, 3 runs (51 atoms): 943 to 1,152 s each on 16 vCPUs (AMD EPYC, Intel Xeon).", "def2-TZVPD single points in PySCF, in three functionals in SMD water, 3 runs (44 atoms): 1,020 to 1,484 s each on 8 vCPUs (AMD EPYC, Intel Xeon).", "def2-TZVPD single points in PySCF, in three functionals in SMD water, 3 runs (56 to 59 atoms): 714 to 1,037 s each on 32 vCPUs (AMD EPYC, Intel Xeon)."]}